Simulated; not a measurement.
{"series": "Si on Zn in ZnO", "what_changes": "the dopant's concentration, and with it the shape of its ordered array", "about": "These values are gathered from the members' own records, and the series may have further members that aren't given here. A pair of members is compared in the methods that have both. The methods disagree on it if two put it in opposite orders, each by more than any stated margin, and it's otherwise too close to tell if one is within that margin. Signs are counted likewise. A percentage is null where the mean size is within the margin. Agreement between methods doesn't show that they're right.", "quantities": [{"quantity": "free electrons for each dopant, with holes negative", "methods_and_checks": ["Plane-wave PAW calculations in VASP 6.6.1 (our patched build) of ordered supercells with the undoped lattice, on r²SCAN's structures (with rVV10 in a layered host), with no spin–orbit coupling. Our own script unfolds their bands onto the host's."], "members": [{"member": "1.39% of the Zn sites (5.9×10²⁰ cm⁻³)", "r²SCAN": 2.0, "TASK": 2.0, "LAK": 2.0}, {"member": "2.08% of the Zn sites (8.8×10²⁰ cm⁻³)", "HSE06": 2.0, "r²SCAN": 2.0, "TASK": 2.0, "LAK": 2.0}, {"member": "2.78% of the Zn sites (1.2×10²¹ cm⁻³)", "HSE06": 2.0, "r²SCAN": 2.0, "TASK": 2.0, "LAK": 2.0}, {"member": "6.25% of the Zn sites (2.6×10²¹ cm⁻³)", "note": "In HSE06, r²SCAN, TASK and LAK its effect on the Fermi level is uncertain.", "HSE06": 2.0, "r²SCAN": 2.0, "TASK": 2.0, "LAK": 2.0}], "agreement": {"margin": 0.15, "all methods": {"on_each_member's_sign": {"agree": 4, "disagree": 0}, "on_each_pair's_order": {"agree": 0, "disagree": 0, "too_close_to_tell": 6}}, "TASK against r²SCAN": {"on_each_member's_sign": {"agree": 4, "disagree": 0}, "on_each_pair's_order": {"agree": 0, "disagree": 0, "too_close_to_tell": 6}, "mean_difference": 0.0, "mean_absolute_difference_as_percent_of_the_mean_size": 0.0, "mean_absolute_difference_in_changes_between_members_as_percent_of_their_mean_size": null}, "LAK against r²SCAN": {"on_each_member's_sign": {"agree": 4, "disagree": 0}, "on_each_pair's_order": {"agree": 0, "disagree": 0, "too_close_to_tell": 6}, "mean_difference": 0.0, "mean_absolute_difference_as_percent_of_the_mean_size": 0.0, "mean_absolute_difference_in_changes_between_members_as_percent_of_their_mean_size": null}, "HSE06 against r²SCAN": {"on_each_member's_sign": {"agree": 3, "disagree": 0}, "on_each_pair's_order": {"agree": 0, "disagree": 0, "too_close_to_tell": 3}, "mean_difference": 0.0, "mean_absolute_difference_as_percent_of_the_mean_size": 0.0, "mean_absolute_difference_in_changes_between_members_as_percent_of_their_mean_size": null}}}, {"quantity": "the change in the gap between the host's band edges, at the undoped lattice, in eV", "methods_and_checks": ["Plane-wave PAW calculations in VASP 6.6.1 (our patched build) of ordered supercells with the undoped lattice, on r²SCAN's structures (with rVV10 in a layered host), with no spin–orbit coupling. Our own script unfolds their bands onto the host's. None of these functionals has the carriers' dynamical screening, which narrows a real doped crystal's gap, and only the hybrid has part of their exchange. The gap's narrowing by carriers missed our check: for Si in β-Ga₂O₃ and Zn in GaAs, HSE06 gave only about 12% of that inferred from measurements, and the meta-GGAs about 5%. For 11 isovalent dopants in tetrahedral hosts and In₂O₃, HSE06's change of gap, with the lattice free, always had the measured sign, and a median error of 0.02 eV, or 18% (15 to 34% in the meta-GGAs). It missed our check on the differences between one host's dopants. The array's shape matters. For 147 dopants in two shapes of cell, scaled to one concentration, r²SCAN's change of gap differed by a median of 0.012 eV (28% of it), and for one in ten by over 0.04 eV, or more than its own size. The edges are the host's own, at Γ and at Γ, and each is the mean of any states that the dopant splits, at one k-point of the cell. Its own states, a split-off one or another valley may lie further into the gap."], "members": [{"member": "1.39% of the Zn sites (5.9×10²⁰ cm⁻³)", "r²SCAN": -0.053, "TASK": -0.094, "LAK": -0.048}, {"member": "2.08% of the Zn sites (8.8×10²⁰ cm⁻³)", "HSE06": -0.219, "r²SCAN": -0.066, "TASK": -0.123, "LAK": -0.057}, {"member": "2.78% of the Zn sites (1.2×10²¹ cm⁻³)", "HSE06": -0.295, "r²SCAN": -0.106, "TASK": -0.182, "LAK": -0.096}, {"member": "6.25% of the Zn sites (2.6×10²¹ cm⁻³)", "note": "In HSE06, r²SCAN, TASK and LAK its effect on the Fermi level is uncertain.", "HSE06": -0.627, "r²SCAN": -0.302, "TASK": -0.433, "LAK": -0.293}], "agreement": {"margin": 0.01, "all methods": {"on_each_member's_sign": {"agree": 4, "disagree": 0}, "on_each_pair's_order": {"agree": 5, "disagree": 0, "too_close_to_tell": 1}}, "TASK against r²SCAN": {"on_each_member's_sign": {"agree": 4, "disagree": 0}, "on_each_pair's_order": {"agree": 6, "disagree": 0}, "mean_difference": -0.0762, "mean_absolute_difference_as_percent_of_the_mean_size": 57.9, "mean_absolute_difference_in_changes_between_members_as_percent_of_their_mean_size": 36.7}, "LAK against r²SCAN": {"on_each_member's_sign": {"agree": 4, "disagree": 0}, "on_each_pair's_order": {"agree": 5, "disagree": 0, "too_close_to_tell": 1}, "mean_difference": 0.00825, "mean_absolute_difference_as_percent_of_the_mean_size": 6.3, "mean_absolute_difference_in_changes_between_members_as_percent_of_their_mean_size": 1.9}, "HSE06 against r²SCAN": {"on_each_member's_sign": {"agree": 3, "disagree": 0}, "on_each_pair's_order": {"agree": 3, "disagree": 0}, "mean_difference": -0.222, "mean_absolute_difference_as_percent_of_the_mean_size": 140.7, "mean_absolute_difference_in_changes_between_members_as_percent_of_their_mean_size": 72.9}}}, {"quantity": "the change in the gap once the lattice is free, in eV", "methods_and_checks": ["Plane-wave PAW calculations in VASP 6.6.1 (our patched build) of ordered supercells with the undoped lattice, on r²SCAN's structures (with rVV10 in a layered host), with no spin–orbit coupling. Our own script unfolds their bands onto the host's. None of these functionals has the carriers' dynamical screening, which narrows a real doped crystal's gap, and only the hybrid has part of their exchange. The gap's narrowing by carriers missed our check: for Si in β-Ga₂O₃ and Zn in GaAs, HSE06 gave only about 12% of that inferred from measurements, and the meta-GGAs about 5%. For 11 isovalent dopants in tetrahedral hosts and In₂O₃, HSE06's change of gap, with the lattice free, always had the measured sign, and a median error of 0.02 eV, or 18% (15 to 34% in the meta-GGAs). It missed our check on the differences between one host's dopants. The array's shape matters. For 147 dopants in two shapes of cell, scaled to one concentration, r²SCAN's change of gap differed by a median of 0.012 eV (28% of it), and for one in ten by over 0.04 eV, or more than its own size. The edges are the host's own, at Γ and at Γ, and each is the mean of any states that the dopant splits, at one k-point of the cell. Its own states, a split-off one or another valley may lie further into the gap. To that is added the undoped host's change of gap, in r²SCAN, under the strain that would free the doped cell."], "members": [{"member": "1.39% of the Zn sites (5.9×10²⁰ cm⁻³)", "r²SCAN": -0.057, "TASK": -0.098, "LAK": -0.052}, {"member": "2.08% of the Zn sites (8.8×10²⁰ cm⁻³)", "HSE06": -0.226, "r²SCAN": -0.074, "TASK": -0.13, "LAK": -0.065}, {"member": "2.78% of the Zn sites (1.2×10²¹ cm⁻³)", "HSE06": -0.304, "r²SCAN": -0.115, "TASK": -0.191, "LAK": -0.105}, {"member": "6.25% of the Zn sites (2.6×10²¹ cm⁻³)", "note": "In HSE06, r²SCAN, TASK and LAK its effect on the Fermi level is uncertain.", "HSE06": -0.631, "r²SCAN": -0.306, "TASK": -0.437, "LAK": -0.297}], "agreement": {"margin": 0.01, "all methods": {"on_each_member's_sign": {"agree": 4, "disagree": 0}, "on_each_pair's_order": {"agree": 6, "disagree": 0}}, "TASK against r²SCAN": {"on_each_member's_sign": {"agree": 4, "disagree": 0}, "on_each_pair's_order": {"agree": 6, "disagree": 0}, "mean_difference": -0.076, "mean_absolute_difference_as_percent_of_the_mean_size": 55.1, "mean_absolute_difference_in_changes_between_members_as_percent_of_their_mean_size": 36.8}, "LAK against r²SCAN": {"on_each_member's_sign": {"agree": 4, "disagree": 0}, "on_each_pair's_order": {"agree": 6, "disagree": 0}, "mean_difference": 0.00825, "mean_absolute_difference_as_percent_of_the_mean_size": 6.0, "mean_absolute_difference_in_changes_between_members_as_percent_of_their_mean_size": 1.9}, "HSE06 against r²SCAN": {"on_each_member's_sign": {"agree": 3, "disagree": 0}, "on_each_pair's_order": {"agree": 3, "disagree": 0}, "mean_difference": -0.222, "mean_absolute_difference_as_percent_of_the_mean_size": 134.5, "mean_absolute_difference_in_changes_between_members_as_percent_of_their_mean_size": 74.6}}}, {"quantity": "the Fermi level's depth into the conduction band, in eV", "methods_and_checks": ["Plane-wave PAW calculations in VASP 6.6.1 (our patched build) of ordered supercells with the undoped lattice, on r²SCAN's structures (with rVV10 in a layered host), with no spin–orbit coupling. Our own script unfolds their bands onto the host's. The rise of the absorption edge, or of the Fermi level over the valence edge, missed our check: for 10 donors in oxides and GaN, HSE06's was always above the measured one, by a median of 0.24 eV, or 82%, and the meta-GGAs' by 0.23 to 0.29 eV. It had the right order in 39 of the 41 pairs of one lab's samples that differ by over 0.05 eV. Between two shapes of cell, for 120 donors and acceptors in r²SCAN, the dopant's effect on the Fermi level differed by a median of 0.006 eV (2% of its depth), and for one in ten by over 0.04 eV (9%). Its effect on the mass differed by under 4% of the mass for nine in ten."], "members": [{"member": "1.39% of the Zn sites (5.9×10²⁰ cm⁻³)", "r²SCAN": 1.216, "TASK": 1.149, "LAK": 1.182}, {"member": "2.08% of the Zn sites (8.8×10²⁰ cm⁻³)", "HSE06": 1.49, "r²SCAN": 1.459, "TASK": 1.398, "LAK": 1.423}, {"member": "2.78% of the Zn sites (1.2×10²¹ cm⁻³)", "HSE06": 1.725, "r²SCAN": 1.66, "TASK": 1.61, "LAK": 1.624}, {"member": "6.25% of the Zn sites (2.6×10²¹ cm⁻³)", "note": "In HSE06, r²SCAN, TASK and LAK its effect on the Fermi level is uncertain.", "HSE06": 2.497, "r²SCAN": 2.295, "TASK": 2.264, "LAK": 2.26}], "agreement": {"margin": 0.03, "all methods": {"on_each_member's_sign": {"agree": 4, "disagree": 0}, "on_each_pair's_order": {"agree": 6, "disagree": 0}}, "TASK against r²SCAN": {"on_each_member's_sign": {"agree": 4, "disagree": 0}, "on_each_pair's_order": {"agree": 6, "disagree": 0}, "mean_difference": -0.0523, "mean_absolute_difference_as_percent_of_the_mean_size": 3.2, "mean_absolute_difference_in_changes_between_members_as_percent_of_their_mean_size": 3.5}, "LAK against r²SCAN": {"on_each_member's_sign": {"agree": 4, "disagree": 0}, "on_each_pair's_order": {"agree": 6, "disagree": 0}, "mean_difference": -0.0353, "mean_absolute_difference_as_percent_of_the_mean_size": 2.1, "mean_absolute_difference_in_changes_between_members_as_percent_of_their_mean_size": 0.2}, "HSE06 against r²SCAN": {"on_each_member's_sign": {"agree": 3, "disagree": 0}, "on_each_pair's_order": {"agree": 3, "disagree": 0}, "mean_difference": 0.0993, "mean_absolute_difference_as_percent_of_the_mean_size": 5.5, "mean_absolute_difference_in_changes_between_members_as_percent_of_their_mean_size": 20.5}}}, {"quantity": "the electrons' optical mass, in free electron masses", "methods_and_checks": ["Plane-wave PAW calculations in VASP 6.6.1 (our patched build) of ordered supercells with the undoped lattice, on r²SCAN's structures (with rVV10 in a layered host), with no spin–orbit coupling. Our own script unfolds their bands onto the host's. The masses missed our check against measured plasma energies: for 10 pairs of host and dopant, HSE06's median error was 32%, and the meta-GGAs' 19 to 34%. In HSE06, Mo in In₂O₃ got no mass, and counts as a miss. P in Ge was within 1%, Sn in In₂O₃ about 10% too light, C in GaAs 45% too heavy, and Nb in SrTiO₃ 65% too light. Two labs' masses for Al in ZnO themselves differ by a factor of 1.8. Between two shapes of cell, for 120 donors and acceptors in r²SCAN, the dopant's effect on the Fermi level differed by a median of 0.006 eV (2% of its depth), and for one in ten by over 0.04 eV (9%). Its effect on the mass differed by under 4% of the mass for nine in ten."], "members": [{"member": "1.39% of the Zn sites (5.9×10²⁰ cm⁻³)", "r²SCAN": 0.471, "TASK": 0.46, "LAK": 0.47}, {"member": "2.08% of the Zn sites (8.8×10²⁰ cm⁻³)", "HSE06": 0.484, "r²SCAN": 0.528, "TASK": 0.509, "LAK": 0.526}, {"member": "2.78% of the Zn sites (1.2×10²¹ cm⁻³)", "HSE06": 0.52, "r²SCAN": 0.573, "TASK": 0.549, "LAK": 0.569}, {"member": "6.25% of the Zn sites (2.6×10²¹ cm⁻³)", "note": "In HSE06, r²SCAN, TASK and LAK its effect on the Fermi level is uncertain.", "HSE06": 0.657, "r²SCAN": 0.734, "TASK": 0.697, "LAK": 0.728}], "agreement": {"margin": 0.05, "all methods": {"on_each_member's_sign": {"agree": 4, "disagree": 0}, "on_each_pair's_order": {"agree": 4, "disagree": 0, "too_close_to_tell": 2}}, "TASK against r²SCAN": {"on_each_member's_sign": {"agree": 4, "disagree": 0}, "on_each_pair's_order": {"agree": 4, "disagree": 0, "too_close_to_tell": 2}, "mean_difference": -0.0227, "mean_absolute_difference_as_percent_of_the_mean_size": 3.9, "mean_absolute_difference_in_changes_between_members_as_percent_of_their_mean_size": 10.0}, "LAK against r²SCAN": {"on_each_member's_sign": {"agree": 4, "disagree": 0}, "on_each_pair's_order": {"agree": 5, "disagree": 0, "too_close_to_tell": 1}, "mean_difference": -0.00325, "mean_absolute_difference_as_percent_of_the_mean_size": 0.6, "mean_absolute_difference_in_changes_between_members_as_percent_of_their_mean_size": 2.0}, "HSE06 against r²SCAN": {"on_each_member's_sign": {"agree": 3, "disagree": 0}, "on_each_pair's_order": {"agree": 2, "disagree": 0, "too_close_to_tell": 1}, "mean_difference": -0.058, "mean_absolute_difference_as_percent_of_the_mean_size": 9.5, "mean_absolute_difference_in_changes_between_members_as_percent_of_their_mean_size": 16.0}}}, {"quantity": "the electrons' optical mass over that of the undoped host's rigid bands with as many, less one, in %", "methods_and_checks": ["Plane-wave PAW calculations in VASP 6.6.1 (our patched build) of ordered supercells with the undoped lattice, on r²SCAN's structures (with rVV10 in a layered host), with no spin–orbit coupling. Our own script unfolds their bands onto the host's. Between two shapes of cell, for 120 donors and acceptors in r²SCAN, the dopant's effect on the Fermi level differed by a median of 0.006 eV (2% of its depth), and for one in ten by over 0.04 eV (9%). Its effect on the mass differed by under 4% of the mass for nine in ten."], "members": [{"member": "1.39% of the Zn sites (5.9×10²⁰ cm⁻³)", "r²SCAN": 0.0, "TASK": 0.0, "LAK": 0.0}, {"member": "2.08% of the Zn sites (8.8×10²⁰ cm⁻³)", "HSE06": -2.0, "r²SCAN": 1.0, "TASK": 1.0, "LAK": 1.0}, {"member": "2.78% of the Zn sites (1.2×10²¹ cm⁻³)", "HSE06": -2.0, "r²SCAN": 1.0, "TASK": 1.0, "LAK": 1.0}, {"member": "6.25% of the Zn sites (2.6×10²¹ cm⁻³)", "note": "In HSE06, r²SCAN, TASK and LAK its effect on the Fermi level is uncertain.", "HSE06": -1.0, "r²SCAN": 4.0, "TASK": 5.0, "LAK": 5.0}], "agreement": {"margin": 8.0, "all methods": {"on_each_member's_sign": {"agree": 0, "disagree": 0, "too_close_to_tell": 4}, "on_each_pair's_order": {"agree": 0, "disagree": 0, "too_close_to_tell": 6}}, "TASK against r²SCAN": {"on_each_member's_sign": {"agree": 0, "disagree": 0, "too_close_to_tell": 4}, "on_each_pair's_order": {"agree": 0, "disagree": 0, "too_close_to_tell": 6}, "mean_difference": 0.25, "mean_absolute_difference_as_percent_of_the_mean_size": null, "mean_absolute_difference_in_changes_between_members_as_percent_of_their_mean_size": null}, "LAK against r²SCAN": {"on_each_member's_sign": {"agree": 0, "disagree": 0, "too_close_to_tell": 4}, "on_each_pair's_order": {"agree": 0, "disagree": 0, "too_close_to_tell": 6}, "mean_difference": 0.25, "mean_absolute_difference_as_percent_of_the_mean_size": null, "mean_absolute_difference_in_changes_between_members_as_percent_of_their_mean_size": null}, "HSE06 against r²SCAN": {"on_each_member's_sign": {"agree": 0, "disagree": 0, "too_close_to_tell": 3}, "on_each_pair's_order": {"agree": 0, "disagree": 0, "too_close_to_tell": 3}, "mean_difference": -3.67, "mean_absolute_difference_as_percent_of_the_mean_size": null, "mean_absolute_difference_in_changes_between_members_as_percent_of_their_mean_size": null}}}, {"quantity": "the rise of the vertical absorption edge with electrons, at the undoped lattice, in eV", "methods_and_checks": ["Plane-wave PAW calculations in VASP 6.6.1 (our patched build) of ordered supercells with the undoped lattice, on r²SCAN's structures (with rVV10 in a layered host), with no spin–orbit coupling. Our own script unfolds their bands onto the host's. None of these functionals has the carriers' dynamical screening, which narrows a real doped crystal's gap, and only the hybrid has part of their exchange. The rise of the absorption edge, or of the Fermi level over the valence edge, missed our check: for 10 donors in oxides and GaN, HSE06's was always above the measured one, by a median of 0.24 eV, or 82%, and the meta-GGAs' by 0.23 to 0.29 eV. It had the right order in 39 of the 41 pairs of one lab's samples that differ by over 0.05 eV."], "members": [{"member": "1.39% of the Zn sites (5.9×10²⁰ cm⁻³)", "r²SCAN": 1.298, "TASK": 1.193, "LAK": 1.268}, {"member": "2.08% of the Zn sites (8.8×10²⁰ cm⁻³)", "HSE06": 1.453, "r²SCAN": 1.567, "TASK": 1.455, "LAK": 1.54}, {"member": "2.78% of the Zn sites (1.2×10²¹ cm⁻³)", "HSE06": 1.648, "r²SCAN": 1.763, "TASK": 1.642, "LAK": 1.737}, {"member": "6.25% of the Zn sites (2.6×10²¹ cm⁻³)", "note": "In HSE06, r²SCAN, TASK and LAK its effect on the Fermi level is uncertain.", "HSE06": 2.227, "r²SCAN": 2.336, "TASK": 2.185, "LAK": 2.31}], "agreement": {"margin": 0.03, "all methods": {"on_each_member's_sign": {"agree": 4, "disagree": 0}, "on_each_pair's_order": {"agree": 6, "disagree": 0}}, "TASK against r²SCAN": {"on_each_member's_sign": {"agree": 4, "disagree": 0}, "on_each_pair's_order": {"agree": 6, "disagree": 0}, "mean_difference": -0.122, "mean_absolute_difference_as_percent_of_the_mean_size": 7.0, "mean_absolute_difference_in_changes_between_members_as_percent_of_their_mean_size": 4.4}, "LAK against r²SCAN": {"on_each_member's_sign": {"agree": 4, "disagree": 0}, "on_each_pair's_order": {"agree": 6, "disagree": 0}, "mean_difference": -0.0272, "mean_absolute_difference_as_percent_of_the_mean_size": 1.6, "mean_absolute_difference_in_changes_between_members_as_percent_of_their_mean_size": 0.4}, "HSE06 against r²SCAN": {"on_each_member's_sign": {"agree": 3, "disagree": 0}, "on_each_pair's_order": {"agree": 3, "disagree": 0}, "mean_difference": -0.113, "mean_absolute_difference_as_percent_of_the_mean_size": 6.0, "mean_absolute_difference_in_changes_between_members_as_percent_of_their_mean_size": 0.8}}}, {"quantity": "the lattice's mean linear strain over the dopants' density, in Å³", "methods_and_checks": ["r²SCAN in VASP 6.6.1 (our patched build): the stress of an ordered supercell, relaxed at the undoped lattice, over the host's stiffness. Against measured lattices, for 17 dopants in Si, Ge, diamond, GaAs, GaSb and two oxides, the median error in the strain over the dopants' density was 0.25 Å³, or 9%, with every sign right, which passed our check. In those oxides, Nb's in SrTiO₃ was 1% too large, and Sn's in In₂O₃ 37% too small. It has no layered host."], "members": [{"member": "1.39% of the Zn sites (5.9×10²⁰ cm⁻³)", "r²SCAN": 1.08}, {"member": "2.08% of the Zn sites (8.8×10²⁰ cm⁻³)", "r²SCAN": 1.08}, {"member": "2.78% of the Zn sites (1.2×10²¹ cm⁻³)", "r²SCAN": 1.06}, {"member": "6.25% of the Zn sites (2.6×10²¹ cm⁻³)", "note": "In HSE06, r²SCAN, TASK and LAK its effect on the Fermi level is uncertain.", "r²SCAN": 0.69}]}]}